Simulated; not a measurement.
{"formula": "MnInCr2O6", "space_group": "P1", "property": "relaxed structure and formation energy", "method": {"name": "r²SCAN+U (U = 1.7 eV on Mn and 1 eV on Cr)", "program": "dft", "known_error": "On oxides and halides with a U in our tests, it missed measured formation enthalpies by 0.03 eV per atom and volumes by 1% on average. Its competing phases and elements may have used any of our builds. Put on one zero, their energies agreed within 0.13 meV per atom in nine of ten, but about one magnetic run in fifty ended in another state."}, "notes": ["A learned potential took the relaxation's first steps, and DFT finished it. No distortion of lower symmetry was looked for, except any that an order of spins or orbitals brings, so the crystal may be unstable against one.", "The hull is built from a list of measured and predicted phases of these elements, in the same method. Most of those were relaxed by a learned potential and then loosely by DFT, which in a few left the potential's cell as it was.", "The energies of the metals with a U, and of O₂, F₂ and Cl₂, each have a shift that is fitted to measured formation enthalpies.", "A label such as Cr1 counts that element's sites, in the structure's order.", "The formation energy is relative to Mn's fitted energy, tetragonal In, Cr's fitted energy and O₂'s fitted energy.", "Our list of phases has no other structure of this formula, so none was compared.", "Its gap is called direct or indirect in the zone of the magnetic cell, which is twice as large as the crystal's primitive cell and folds its bands.", "In our tests on oxides, the gap in r²SCAN with a U missed measured ones by 0.5 eV on average, and was about as often too wide as too narrow.", "r²SCAN+U can choose the wrong magnetic order, or give one to a crystal that really has none."], "caution": "Some of these results are doubtful; see the notes after them.", "structure": {"cell": {"a": 5.104, "b": 5.131, "c": 5.41, "alpha": 62.08, "beta": 63.43, "gamma": 61.38}, "sites": [["Mn", "1a", 0, 0, 0], ["In", "1a", 0.491, 0.4871, 0.5351], ["Cr", "1a", 0.2044, 0.2034, 0.3921], ["Cr", "1a", 0.6962, 0.6982, 0.908], ["O", "1a", 0.0674, 0.4019, 0.7084], ["O", "1a", 0.2999, 0.9269, 0.1764], ["O", "1a", 0.4313, 0.8316, 0.6691], ["O", "1a", 0.5749, 0.3242, 0.1839], ["O", "1a", 0.8312, 0.0683, 0.6983], ["O", "1a", 0.9254, 0.5991, 0.182]], "relaxed_in": "r²SCAN+U (U = 1.7 eV on Mn and 1 eV on Cr)", "before_relaxation": {"source": "a calculated one from the Alexandria database", "space_group": "P1", "cell": {"a": 5.201, "b": 5.212, "c": 5.514, "alpha": 62, "beta": 63.28, "gamma": 61.25}, "sites": [["Mn", "1a", 0, 0, 0], ["In", "1a", 0.4902, 0.4882, 0.5335], ["Cr", "1a", 0.2021, 0.2063, 0.39], ["Cr", "1a", 0.6942, 0.6992, 0.9064], ["O", "1a", 0.0683, 0.401, 0.7074], ["O", "1a", 0.2997, 0.9261, 0.1768], ["O", "1a", 0.4231, 0.8282, 0.675], ["O", "1a", 0.5783, 0.3211, 0.187], ["O", "1a", 0.8295, 0.0703, 0.6979], ["O", "1a", 0.921, 0.6008, 0.1829]]}}, "values": {"formation_energy_eV_per_atom": -2.115, "energy_above_hull_meV_per_atom": 69, "band_gap_eV": 1.1, "gap_is_direct": false, "least_direct_gap_eV": 1.12, "density_g_per_cm3": 5.83, "volume_Å3_per_atom": 10.53, "magnetic_order": "antiferromagnetic", "kind_of_order_is_decided_in_this_method": true, "net_moment_μB_per_formula_unit": 0.0, "dimensions_of_bonding": 3, "is_polar": true, "nearest_neighbours_Å": {"Cr–O": 1.95, "Mn–O": 1.95, "In–O": 2.06}, "neighbours": {"Mn": "6 O at 1.95 to 2.21 Å [MnO₆ octahedron, uneven bonds, angles 78 to 105°]", "In": "6 O at 2.06 to 2.30 Å [InO₆ octahedron, uneven bonds, angles 74 to 110°]", "Cr1 and Cr2": "6 O at 1.95 to 2.08 Å [CrO₆ octahedron, angles 76 to 100°]", "O1, O2, O4, O5 and O6": "1 Mn at 1.95 to 2.15 Å, 2 Cr at 1.95 to 2.08 Å and 1 In at 2.11 to 2.30 Å", "O3": "2 Cr at 1.95 and 2.00 Å, 1 In at 2.06 Å and 1 Mn at 2.21 Å"}, "shortest_distances_of_other_pairs_Å": {"Mn–Cr": 2.78, "In–Cr": 2.87, "Mn–In": 3.61, "Cr–Cr": 3.68}, "lowest_mixture_of_other_formulas": [{"formula": "Cr2O3", "space_group": "R-3c", "share_of_atoms": 0.417, "formation_energy_eV_per_atom": -2.375, "structure_is_from": "the Materials Project"}, {"formula": "Mn3CrO6", "space_group": "Ia-3", "share_of_atoms": 0.333, "formation_energy_eV_per_atom": -2.129, "structure_is_from": "our own calculations"}, {"formula": "In2O3", "space_group": "Ia-3", "share_of_atoms": 0.25, "formation_energy_eV_per_atom": -1.94, "structure_is_from": "the Materials Project"}], "energy_above_that_mixture_meV_per_atom": 69}, "notes_on_the_results": {"notes": ["Through its 6 O, Mn shares a face with 1 Cr, edges with 3 Cr, and corners with 6 In and 3 Cr. Through its 6 O, In shares a face with 1 Cr, edges with 3 Cr, and corners with 6 Mn and 3 Cr. Through its 6 O, Cr1 shares a face with 1 Mn, edges with 3 In, and corners with 3 Mn and 6 Cr (Cr–O–Cr 133 to 143°). Through its 6 O, Cr2 shares a face with 1 In, edges with 3 Mn, and corners with 3 In and 6 Cr (Cr–O–Cr 133 to 143°).", "Occupations of the d shells' natural orbitals, out of 1 for each spin, with U = 1 eV on Cr and 1.7 eV on Mn: Mn, majority 1.00, 0.99 × 3, 0.48 and minority 0.23, 0.16, 0.07, 0.06 × 2; Cr1, majority 0.98 × 3, 0.31, 0.30 and minority 0.24, 0.23, 0.10, 0.09, 0.08; Cr2, majority 0.98 × 3, 0.31, 0.30 and minority 0.24, 0.23, 0.10, 0.09 × 2.", "The electrons with a U may settle in several states, and this is the lowest that a search found in this cell."]}, "run_times": {"relaxation_and_ground_state": ["The learned potential PET-OMat, first guess at the structure, which DFT may not use (10 atoms): 12 s on 4 vCPUs (AMD EPYC).", "r²SCAN+U single point, 4 runs (spin-polarised): from 19 s (20 atoms, 24 k-points, light settings) to 26 s (10 atoms, 100 k-points) on 4 vCPUs (AMD EPYC), summing to 91 s.", "r²SCAN+U single point, 40 runs (spin-polarised): from 11 s (20 atoms, 105 k-points, light settings) to 31 s (20 atoms, 192 k-points) on 16 vCPUs, summing to 11 min.", "r²SCAN+U search for the lowest filling of the orbitals, 2 runs (spin-polarised, light settings): 18 s (20 atoms, 18 k-points) and 36 s (10 atoms, 3×3×3 k-mesh) on 4 vCPUs (AMD EPYC).", "r²SCAN+U relaxation, 6 runs (spin-polarised): from 25 s (20 atoms, 60 k-points, 5 steps) to 36 s (10 atoms, 210 k-points, 8 steps) on 16 vCPUs (AMD EPYC), summing to 3.0 min.", "r²SCAN+U single point with band energies, 2 runs (20 atoms, 192 k-points, spin-polarised): 30 s (bands at 14 k-points) and 45 s (bands at 132 k-points) on 16 vCPUs (AMD EPYC).", "Together these used 4.2 vCPU-hours."]}}